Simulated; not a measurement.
{"formula": "Ni", "space_group": "P6_3/mmc", "property": "band gap", "method": {"name": "HSE06, without phonons or spin–orbit coupling", "program": "dft", "known_error": "In our tests HSE06 closed several narrow gaps, of up to 0.3 eV, and an optical one of 0.75 eV. A zero can also be false where the real crystal has a lower symmetry."}, "notes": ["The remaining notes are on the crystal's structure and ground state.", "A crystal with this formula and space group has been made, but this one began from another, predicted structure, and needn't have the same arrangement of atoms.", "r²SCAN can give a metal moments that are too large, or that the real one lacks, and can choose the wrong order."], "caution": "The crystal's structure or ground state is in some doubt; see the notes after the results.", "structure": {"cell": {"a": 2.458, "c": 8.069}, "sites": [["Ni", "2a", 0, 0, 0], ["Ni", "2c", "1/3", "2/3", 0.25]], "relaxed_in": "r²SCAN", "starting_structure": "a calculated one from the Alexandria database"}, "values": {"band_gap_eV": 0.0}, "measured": ["Measured on Ni (phase not stated): band gap 0 eV (a metal, no gap).", "Measured on Ni (Fm-3m): band gap 0 eV (a metal, no gap)."], "ground_state": {"method": "r²SCAN", "program": "dft", "energy_above_hull_meV_per_atom": 17, "band_gap_eV": 0.0, "magnetic_order": "ferromagnetic"}, "notes_on_the_results": {"notes": ["Neither spin has a gap at the Fermi level in HSE06.", "The remaining notes are on the crystal's structure and ground state.", "Another structure of this formula, a measured one (COD 9013024) in space group Fm-3m, lies 17 meV per atom below the crystal."]}, "run_times": {"this_property": ["HSE06 single point with band energies (4 atoms, 484 k-points, bands at 8 k-points, spin-polarised): 2.5 min on 16 vCPUs (AMD EPYC).", "HSE06 single point (4 atoms, 484 k-points, spin-polarised): 48 s on 16 vCPUs (AMD EPYC).", "Together these used 52 vCPU-minutes."]}}